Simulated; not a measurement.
{"formula": "CdO", "space_group": "Fm-3m", "property": "point defect", "of": {"defect": "interstitial Cd"}, "method": {"name": "r²SCAN supercell at one k-point, searched from several starting structures in PBEsol, relaxed in VASP, given its energies by single points in our DFT code, corrected for its size, and set against HSE06's band edges, with VASP's changes of energy in a larger supercell of 128 atoms", "program": "VASP 6.6.1 for the supercells' structures, with our DFT code for their energies, our DFT code for the band edges and the permittivity, and pydefect 0.10.1 for the correction", "known_error": "This sort of defect wasn't checked systematically, but donors' levels deeper than 0.1 eV were 0.4 eV from measured ones on average, and anion vacancies' 0.6 eV; formation energies were 0.5 eV off for Schottky and Frenkel pairs, nearly all in halides, and a like calculation of neutral oxygen vacancies was 0.8 eV off; those tests had no larger supercell and no host whose gap r²SCAN closes. All those tests but the oxygen vacancies' had VASP's energies for the supercells, and not our DFT code's. The cells weren't relaxed again in our DFT code, which would usually change the energies only slightly."}, "notes": ["O₂ is taken as no richer than at 1000 K and 1 bar, and all else is at 0 K.", "The remaining notes are on the crystal's structure and ground state.", "The gap of an oxide of Zn, Cd, In or tetravalent Sn in r²SCAN is often half the real one."], "caution": "Some of these results are doubtful; see the notes after them.", "values": {"host_band_gap_eV": 0.9, "stable_charges": [2, 1, 0], "further_charges_may_be_stable": true, "transition_levels": [{"charges": "+2/+1", "above_valence_band_eV": 0.87, "below_conduction_band_eV": 0.03, "kind": "shallow donor"}, {"charges": "+1/0", "above_valence_band_eV": 0.89, "below_conduction_band_eV": 0.01, "kind": "shallow donor"}], "formation_energy_with_fermi_level_at_valence_band_top_eV": {"+2": 0.5, "+1": 1.37, "0": 2.26}, "formation_energy_with_fermi_level_in_mid_gap_eV": 1.4, "growth_for_these_energies": {"favours_the_defect": "most", "chemical_potentials_from_elements_at_0_K_eV": {"Cd": 0.0}, "in_equilibrium_with": ["elemental Cd"]}, "opposite_growth": {"chemical_potentials_from_elements_at_0_K_eV": {"Cd": -1.41}, "in_equilibrium_with": ["O₂ gas at 1000 K and 1 bar"], "adds_to_formation_energy_eV": 1.41}}, "structure": {"cell": {"a": 4.706}, "sites": [["Cd", "4a", 0, 0, 0], ["O", "4b", 0.5, 0.5, 0.5]], "relaxed_in": "r²SCAN", "starting_structure": "a measured one from the Crystallography Open Database"}, "ground_state": {"method": "r²SCAN", "program": "our DFT code", "energy_above_hull_meV_per_atom": 0, "magnetic_order": "none"}, "notes_on_the_results": {"notes": ["Charges from +2 to 0 were calculated, in a supercell of 54 atoms whose images lie 10.0 Å apart. There, at one mean-value k-point, away from Γ, VASP relaxed four defect structures with PBEsol, and then, with r²SCAN, the best at each charge that the defect held. A relaxation stops, often at its first step in the second functional, once it is predicted to gain under 4 meV more in the first or 8 meV in the second, and that gain is counted. One that runs out of steps may have up to 50 meV left. The size correction (after Kumagai and Oba) uses a static permittivity of 17.4. That permittivity may not be converged.", "Aligned by the mean electrostatic potential, HSE06's valence-band top lies 0.71 eV below r²SCAN's, and its conduction-band bottom 0.13 eV above r²SCAN's, whose gap is 0.06 eV with the supercell's settings. Unless it is said below, a deep level stays put while those edges move, so its depth changes by that edge's shift.", "The formation energies and levels are from single points in our DFT code with r²SCAN, at the same k-point, on the structures that VASP relaxed: the perfect cell's and the defect's at a charge of +2. The elements' energies are our DFT code's too, as the chemical potentials are. The structures, the spins, the orbitals that decide which states count, the band masses and the changes in the larger supercell are VASP's. So are r²SCAN's own gap and band edges above.", "With r²SCAN, VASP also relaxed the states that are stable or nearly so in a larger supercell, of 128 atoms whose images lie 13.3 Å apart, and corrected them likewise. That changed their energies by −0.40 eV at +2. The results include those changes, while the structures and any other state's energy are the first cell's. Counting from the valence-band top, the first cell alone gave (+2/+1) shallow, about 0.026 eV from the conduction-band bottom by a hydrogen-like model; (+1/0) shallow, under 0.01 eV from the conduction-band bottom by a hydrogen-like model. A still larger cell might move the formation energy by up to as much again, either way.", "The level (+2/+1) is shallow: no deeper state of its electron was found by a search that began in PBEsol, and a hydrogen-like model with a calculated band mass of 0.15 free-electron masses binds it by roughly 0.026 eV. The level (+1/0) is shallow: no deeper state of its electron was found by a search that began in PBEsol, and a hydrogen-like model with a calculated band mass of 0.15 free-electron masses binds it by under 0.01 eV.", "At a charge of +2, it has 4 O at 2.14 Å and 4 Cd at 2.52 Å.", "No run was made at a negative charge, since the search stops where PBEsol shows no level of the defect's own for more electrons, so such a state isn't ruled out.", "With so narrow a gap in r²SCAN the bands are far from parabolic, so the band mass is rough, and so is a shallow level's depth. Only the nearest neighbours are listed, so longer bonds may be left out.", "The remaining notes are on the crystal's structure and ground state.", "Learned potentials relaxed some other structures of this formula and put them higher, and DFT didn't calculate them, so one may still be lower."]}, "run_times": {"this_property": ["Our DFT code, r²SCAN single point, 4 runs: from 4 s (2 atoms, 7×7×7 k-mesh) to 26 s (55 atoms, 1 k-point, charged cell) on 4 vCPUs, summing to 40 s.", "Our DFT code, r²SCAN single point with band energies, 3 runs (2 atoms): from 6 s (10×10×10 k-mesh, bands at 5 k-points) to 7 s (10×10×10 k-mesh, bands at 146 k-points) on 4 vCPUs (Intel Xeon), summing to 19 s.", "Our DFT code, HSE06 single point (2 atoms, 8×8×8 k-mesh): 4 s on 16 vCPUs (AMD EPYC).", "Our DFT code, r²SCAN DFPT Γ-point phonons, permittivity and Born charges with their ground state (2 atoms, 10×10×10 k-mesh, further k-points of its own for the field's response): 27 s on 4 vCPUs (Intel Xeon).", "pydefect, finite-size charge corrections, 5 runs: 2 to 3 s each on 4 vCPUs, summing to 11 s.", "Its runs, timed or not, include those on the perfect crystal, and any on an element, but not those behind its hull of competing phases."]}}